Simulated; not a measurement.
{"formula": "Na4CdU3N8", "space_group": "R-3m", "property": "effective masses", "method": {"name": "r²SCAN without spin–orbit coupling or phonons, as the bare bands' conductivity masses, averaged over each edge's carriers at 300 K", "program": "The DFT code and BoltzTraP2 26.3.1"}, "notes": ["A carrier's mass is the harmonic mean over directions.", "The distance to the next band is the least at one k-point, among the states within 0.1 eV of the edge.", "The calculated cell is nearly 4 copies of a smaller one. That folds the bands, so the next band can be the same one, brought from another wavevector.", "In reality an actinide's 5f bands are much changed by spin–orbit coupling and by correlation, which are left out, so the figures for any edge that is made of them are only a rough guide.", "The remaining notes are on the crystal's structure and ground state.", "One of its competing phases is an azide, and r²SCAN makes azides too stable beside N₂. So an azide can seem stable though the real one would release energy by giving off N₂.", "In our tests against measurement, r²SCAN bound U₂N₃ too strongly, by 0.12 to 0.15 eV per atom, though it had UN's formation energy right.", "With spin–orbit coupling a gap in r²SCAN is usually too narrow, so it needn't be nearer the real one than the gap without."], "caution": "Some of these results are doubtful; see the notes after them.", "values": {"electron_mass_mₑ": 4.2, "electron_masses_by_direction_mₑ": {"in the ab plane": 3.2, "along c": 12}, "electron_density_of_states_mass_mₑ": 3.8, "effective_density_of_conduction_states_at_300_K_per_cm3": 1.9e+20, "distance_to_the_next_conduction_band_eV": 0.2, "hole_mass_mₑ": 1.4, "hole_masses_by_direction_mₑ": {"in the ab plane": 0.99, "along c": 7.4}, "hole_density_of_states_mass_mₑ": 3.9, "effective_density_of_valence_states_at_300_K_per_cm3": 2e+20, "distance_to_the_next_valence_band_eV": 0.44}, "structure": {"cell": {"a": 6.901, "c": 16.82}, "sites": [["Na", "3a", 0, 0, 0], ["Na", "9e", 0.5, 0, 0], ["Cd", "3b", 0, 0, 0.5], ["U", "9d", 0.5, 0, 0.5], ["N", "6c", 0, 0, 0.23], ["N", "18h", 0.1482, 0.8518, 0.1037]], "relaxed_in": "r²SCAN", "starting_structure": "a calculated one from the Alexandria database"}, "ground_state": {"method": "r²SCAN", "program": "dft", "energy_above_hull_meV_per_atom": 27, "magnetic_order": "none"}, "notes_on_the_results": {"notes": ["The gap of these bands, 1.10 eV, is well under HSE06's with spin–orbit coupling, 1.93, so their edges may be other states than the real ones, or have other shapes.", "The remaining notes are on the crystal's structure and ground state.", "At its size, the gap in r²SCAN is typically 20 to 40% too narrow, by our tests, and can be under half the real one."], "on_the_method": {"known_error": "We have no test on bands as narrow as its electrons', whose masses depend strongly on the functional, and whose real carriers often hop as small polarons."}}, "run_times": {"this_property": ["r²SCAN single point with band energies (16 atoms, 50 k-points, bands at 32 k-points): 13 s on 4 vCPUs (Intel Xeon).", "r²SCAN single point with band energies, 4 runs (16 atoms, 50 k-points): from 9 s (bands at 265 k-points) to 35 s (bands at 320 k-points) on 16 vCPUs, summing to 1.7 min.", "BoltzTraP2, band interpolation and Boltzmann transport (16 atoms, 5 bands, 454 irreducible k-points): 8 s on 4 vCPUs (AMD EPYC).", "Together these used 29 vCPU-minutes."]}}